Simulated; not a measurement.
{"formula": "AuAsSe4", "space_group": "P-1", "property": "Mössbauer parameters", "of": {"nucleus": "197Au"}, "method": {"name": "r²SCAN+rVV10", "program": "dft", "known_error": "Those of linear gold(I) were 11 to 38% too small, and those of square-planar gold(III) up to 1.9 mm/s off, most of all where the measured one is near zero."}, "notes": ["Spin–orbit coupling is left out, which can move the gradients at and beside Au. In our tests it moved some heavy elements' by next to nothing, and Bi's in Bi₂Se₃ by over half."], "caution": "The crystal's structure or ground state is in some doubt; see the notes after the results.", "structure": {"cell": {"a": 6.005, "b": 7.492, "c": 8.035, "alpha": 81.82, "beta": 97.93, "gamma": 81.14}, "sites": [["Au", "1a", 0, 0, 0], ["Au", "1h", 0.5, 0.5, 0.5], ["As", "2i", 0.1887, 0.7168, 0.7387], ["Se", "2i", 0.1407, 0.2502, 0.136], ["Se", "2i", 0.1503, 0.7395, 0.4442], ["Se", "2i", 0.3333, 0.9597, 0.847], ["Se", "2i", 0.4388, 0.4352, 0.8005]], "relaxed_in": "r²SCAN+rVV10", "starting_structure": "a calculated one from the Alexandria database"}, "values": {"sites": {"Au1": {"isomer_shift_mm_per_s": null, "quadrupole_splitting_mm_per_s": 1.53, "Vzz_1e21_V_per_m2": 14.4, "asymmetry": 0.04, "Vzz_axis": "at 89° to its shortest bond (to Se)"}, "Au2": {"isomer_shift_mm_per_s": null, "quadrupole_splitting_mm_per_s": 1.56, "Vzz_1e21_V_per_m2": 14.7, "asymmetry": 0.01, "Vzz_axis": "at 85° to its shortest bond (to Se)"}}}, "ground_state": {"method": "r²SCAN+rVV10", "program": "dft", "energy_above_hull_meV_per_atom": 112, "magnetic_order": "none"}, "notes_on_the_results": {"notes": ["The parameters are for atoms at rest. Velocities are for the γ ray of 77.3 keV. The splitting has the sign of eQVzz, for the ground level's tabulated quadrupole moment Q of +547 mb (Stone, IAEA, INDC(NDS)-0833, 2021). A site's number counts its element's sites in the structure's order.", "At Au1 the isomer shift comes out as +1.77 mm/s.", "At Au2 the isomer shift comes out as +1.72 mm/s.", "By Löwdin's projections in the DFT code, Au1's d orbitals hold 9.45 electrons, and dxy + dx²−y² − (dxz + dyz)/2 − dz² is −0.41, with z along the axis of Vzz; Au2's d orbitals hold 9.45 electrons, and dxy + dx²−y² − (dxz + dyz)/2 − dz² is −0.41, with z along the axis of Vzz. These counts move charge from anions to cations, so they compare only between sites with like neighbours, and to about 0.03 electron. A positive imbalance makes Vzz more positive, but uneven p orbitals, which aren't counted, often outweigh it.", "The isomer shift is against a source in Pt, from the density at the nucleus by a straight line that is fitted to the measured shifts of 12 sites. It misses those by nearly a fifth of their range, so the shift isn't given as a value.", "The remaining notes are on the crystal's structure and ground state.", "The crystal's relaxation moved far from the starting structure.", "At its size, the gap in r²SCAN+rVV10 is typically 20 to 40% too narrow, by our tests, and can be under half the real one."]}, "run_times": {"this_property": ["r²SCAN+rVV10 single point with electric field gradients (12 atoms, 120 k-points): 2.4 min on 4 vCPUs (Intel Xeon).", "r²SCAN+rVV10 single point (12 atoms, 120 k-points): 19 s on 16 vCPUs (AMD EPYC).", "Together these used 15 vCPU-minutes."]}}